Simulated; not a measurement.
{"film": "amorphous TiSi₂O₆", "guest": "Pd", "charge": "+1", "method": "Plane-wave PAW DFT in our DFT code, at Γ, in fixed periodic cells with one added atom of the guest. Many starts were proposed by a learned potential, and r²SCAN found every structure here, with a cutoff of 330 eV, coarse grids and a held total spin. Energies are single points at those structures, with a free spin and the program's search for lower electronic states, in r²SCAN, r²SCAN+rVV10 and PBEsol at 570 eV, and in HSE06 and DD-PBE0 at 510 eV. (The cutoffs are smooth, and the program's warnings quote their upper ends, 10% higher.) Another method may prefer another site, spin or path than r²SCAN's. DD-PBE0 is PBE0 with 1/ε∞ of exact exchange, here 0.37. A full shell with a wide gap was tested for a magnetic state only in r²SCAN. There is no spin–orbit coupling, and no thermal or zero-point term. A cell's highest filled and lowest empty Kohn–Sham levels are given where they lie at the guest, shifted for its images, which can put them outside the gap.", "cells": "The film is modelled by 5 periodic cells, with no surface, which were chosen from 8 for a low energy and a wide gap. They were quenched from the melt, with springs to keep hot anions from pairing: 3 by the learned potential NEP89, under 1 GPa, at a median of about 10 K/ps and 2 by the learned potential PET-MAD-S 1.6 at a median of about 300 K/ps. The learned potential PET-MAD-S 1.6 then annealed each briefly and kept whichever of 210 or more local disturbances lowered it, and r²SCAN+rVV10 relaxed it to zero stress. This record uses 2 of them.", "check_against_measurements": "This film and charge haven't been checked. In the method's main check, which it missed, singly charged ions' barriers in SiO₂ and As₂Se₃ were about a quarter too low. Six looser comparisons were from 56% too low to 31% too high, and four disputed or doubtful measurements were missed by factors of 2 to 9.", "known_errors": "Cells' barriers scatter by a median 21% of their mean. A missed chain leaves a barrier too high, and a missed site too low. Searched twice as hard from another seed, 11 barriers under 2.8 eV moved by a mean of 7% (37% at worst). Higher ones are usually too high: 11 moved by a mean of 12% (39% at worst), mostly downwards. The RPA, at r²SCAN's structures, differed from 113 full shells' barriers by a mean of 4%, and VASP's r²SCAN from 14 barriers by 1%. In cells four times as large, 9 barriers at charge +1 moved by a mean of 1.4%, and 3 other saddles weren't found again. Real films have rarer and deeper traps, and other defects, than a few small cells do.", "film_alone": {"atoms_in_a_cell": {"O": 72, "Si": 24, "Ti": 12}, "density_g_per_cm3": 2.47, "r²SCAN_permittivity_at_Γ_as_a_median_of_three_cells": {"static": 5.7, "optical": 2.7}, "gap_at_Γ_eV": {"r²SCAN": 3.78, "r²SCAN+rVV10": 3.78, "PBEsol": 3.38, "HSE06": 5.08, "DD-PBE0": 7.1}}, "definitions": "A cell's barrier is the highest top on the lowest chain of hops found that takes the guest from its lowest site to a site at least 10 Å away, and counts from the lowest site. The search, in r²SCAN, pulled the guest from the low sites in many directions, ran elastic bands between some of them, converged the saddles that mattered, and relaxed to both sides of each. The other methods were run only at the first site and r²SCAN's one or two highest tops, so they can miss their own highest. It's that atom's own barrier, with no field and no other defect. The charge is the whole cell's, and the barrier has no correction for its images. The film's strain energy is that of its atoms as they stand, with the guest taken away, over the untouched film. Its lasting change compares the last site with the first, each emptied and relaxed. Two of the film's atoms count as bonded up to 0.33 Å over their covalent radii's sum, unless both are Si, Ge, B or P and they share two or more N, O or C neighbours. A bond is listed as broken or made only if their distance also changes by over 0.5 Å, and a metal's contacts with metals, Si or Ge aren't listed.", "this_charge's_mean_energy_over_the_stablest_at_mid-gap_eV": {"r²SCAN": 0.0, "HSE06": 0.0}, "mean_barrier_eV": {"r²SCAN": 0.82, "r²SCAN+rVV10": 0.83, "PBEsol": 0.96, "HSE06": 0.83, "DD-PBE0": 0.84}, "methods_spread_percent_of_r²SCAN's": 17, "methods_agree_on_the_cells'_order": true, "rates": {"about": "log₁₀ of the rate a second of such a move, from each method's mean barrier, with an assumed prefactor of 10¹³ a second, no field, and the film and the charge unchanged. An error of 0.2 eV is 1.5 powers of ten at 400 °C.", "100 °C": {"r²SCAN": 1.9, "r²SCAN+rVV10": 1.8, "PBEsol": 0.0, "HSE06": 1.8, "DD-PBE0": 1.7, "r²SCAN's_slowest_and_fastest_cells": [-0.9, 4.6]}, "400 °C": {"r²SCAN": 6.9, "r²SCAN+rVV10": 6.8, "PBEsol": 5.8, "HSE06": 6.8, "DD-PBE0": 6.7, "r²SCAN's_slowest_and_fastest_cells": [5.3, 8.4]}}, "by_cell": {"cell 1": {"search": "4 paths that a learned potential proposed, 606 pulls (4 of them drawing together atoms of the film that had lost a bond) and 14 bands met 163 sites and 77 converged saddles, in 14,738 force calls, of which the last 3,864 gained little or nothing.", "barrier_eV": {"r²SCAN": 1.03, "r²SCAN+rVV10": 1.04, "PBEsol": 1.26, "HSE06": 0.95, "DD-PBE0": 0.91}, "r²SCAN": {"lowest_site": {"film's_bonds_changed": {"broken": {"Si–O": 1, "Ti–O": 1}, "made": {"Ti–O": 1}}, "neighbours_Å": "O 2.05, O 2.13, O 2.28", "guest's_Bader_charge_e": 0.63, "cell's_moment_μB": 1.0, "guest's_Hirshfeld_moment_μB": 0.76, "highest_filled_level": {"over_the_film's_valence_edge_eV": 0.64, "share_on_the_guest": 0.62}, "lowest_empty_level": {"over_the_film's_valence_edge_eV": 2.22, "share_on_the_guest": 0.66}, "film's_strain_energy_eV": 0.42, "atoms_within_3.6_Å_of_the_guest_xyz": "O 0.86 1.86 -0.07; O -0.77 -1.98 -0.13; O 0.72 0.26 -2.15; Ti 2.32 0.95 -1.41; Ti 0.66 -2.95 0.52; O -1.41 2.21 -1.60; O 3.10 0.18 0.05; O 1.69 -2.02 1.67; O -1.88 -0.95 -2.30; Si -2.10 -2.02 -1.11; Ti 0.60 2.83 1.40; Ti -0.42 -0.54 -3.30; O 1.87 -2.91 -0.84"}, "highest_top": {"distance_from_the_lowest_site_Å": 6.4, "film's_bonds_changed_since_then": "none", "neighbours_Å": "O 2.22, O 2.34", "guest's_Bader_charge_e": 0.69, "cell's_moment_μB": 1.0, "guest's_Hirshfeld_moment_μB": 0.84, "highest_filled_level": {"over_the_film's_valence_edge_eV": 0.59, "share_on_the_guest": 0.89}, "lowest_empty_level": {"over_the_film's_valence_edge_eV": 1.74, "share_on_the_guest": 0.81}, "film's_strain_energy_eV": 0.5, "atoms_within_3.6_Å_of_the_guest_xyz": "O 1.54 -1.48 0.61; O -0.91 0.94 1.94; O -1.48 1.17 -1.95; O 0.82 -2.01 -1.84; O -2.86 0.33 0.24; Si -2.62 0.19 -1.36; O 1.41 1.94 1.78; O -2.14 -1.30 -1.69; Si 1.38 -2.71 -0.49; Si 0.42 1.25 2.83; O 2.65 2.05 -0.39; O 0.87 2.28 -2.37; O 1.07 -0.16 3.30; Ti 1.97 -1.48 2.46; Si -0.72 2.61 -2.22; Ti -2.72 0.47 2.22"}, "hops": [{"top_eV": 0.51, "neighbours_at_the_top_Å": "O 2.08, O 2.31", "next_site_eV": 0.34, "neighbours_there_Å": "O 2.30, O 2.35, O 2.35, O 2.52", "guest_moves_Å": 1.5, "film's_largest_move_Å": 0.4}, {"top_eV": 0.88, "neighbours_at_the_top_Å": "O 2.17, O 2.19", "next_site_eV": 0.24, "neighbours_there_Å": "O 2.02, O 2.09, O 2.58", "guest_moves_Å": 2.8, "film's_largest_move_Å": 0.6, "lesser_sites_passed": 1}, {"top_eV": 0.81, "neighbours_at_the_top_Å": "O 2.12, O 2.18, O 2.63", "next_site_eV": 0.63, "neighbours_there_Å": "O 2.16, O 2.30, O 2.40, O 2.41", "guest_moves_Å": 1.2, "film's_largest_move_Å": 0.4}, {"top_eV": 1.03, "neighbours_at_the_top_Å": "O 2.22, O 2.34", "next_site_eV": 0.71, "neighbours_there_Å": "O 2.22, O 2.23, O 2.30", "guest_moves_Å": 3.9, "film's_largest_move_Å": 0.6, "lesser_sites_passed": 3}, {"top_eV": 1.02, "neighbours_at_the_top_Å": "O 2.25, O 2.37, O 2.47", "next_site_eV": 0.65, "neighbours_there_Å": "O 2.20, O 2.26, O 2.39, O 2.50", "guest_moves_Å": 2.8, "film's_largest_move_Å": 0.5, "lesser_sites_passed": 1}, {"top_eV": 0.9, "neighbours_at_the_top_Å": "O 2.15, O 2.18, O 2.32, O 2.58", "next_site_eV": 0.77, "neighbours_there_Å": "O 2.09, O 2.13, O 2.32", "guest_moves_Å": 1.5, "film's_largest_move_Å": 0.3}], "film's_bonds_changed_at_the_end": "none", "lasting_change_in_the_film_eV": 0.0}}, "cell 2": {"search": "234 pulls and 9 bands met 69 sites and 22 converged saddles, in 5,450 force calls, of which the last 3,753 gained little or nothing.", "barrier_eV": {"r²SCAN": 0.62, "r²SCAN+rVV10": 0.62, "PBEsol": 0.65, "HSE06": 0.71, "DD-PBE0": 0.76}, "r²SCAN": {"lowest_site": {"film's_bonds_changed": "none", "neighbours_Å": "O 2.05, O 2.14, O 2.55", "guest's_Bader_charge_e": 0.68, "cell's_moment_μB": 1.0, "guest's_Hirshfeld_moment_μB": 0.82, "highest_filled_level": {"over_the_film's_valence_edge_eV": 1.31, "share_on_the_guest": 0.89}, "lowest_empty_level": {"over_the_film's_valence_edge_eV": 2.72, "share_on_the_guest": 0.74}, "film's_strain_energy_eV": 0.46, "atoms_within_3.6_Å_of_the_guest_xyz": "O -1.07 0.65 1.62; O 1.41 -0.61 -1.49; O -0.67 2.18 -1.14; O 1.84 1.95 -0.22; Si 0.91 2.49 -1.43; O 2.13 -2.02 0.67; O 2.43 0.33 1.77; Si 2.60 -1.54 -0.79; Si -1.93 -0.38 2.57; Si 1.65 0.13 -2.99; Si 2.66 1.82 1.18; O -2.52 -1.62 1.76; O 1.33 1.69 -2.77; Si 2.58 -1.26 2.06"}, "highest_top": {"distance_from_the_lowest_site_Å": 6.9, "film's_bonds_changed_since_then": "none", "neighbours_Å": "O 2.15, O 2.34, O 2.44", "guest's_Bader_charge_e": 0.66, "cell's_moment_μB": 1.0, "guest's_Hirshfeld_moment_μB": 0.8, "highest_filled_level": {"over_the_film's_valence_edge_eV": 0.73, "share_on_the_guest": 0.87}, "lowest_empty_level": {"over_the_film's_valence_edge_eV": 1.98, "share_on_the_guest": 0.74}, "film's_strain_energy_eV": 0.49, "atoms_within_3.6_Å_of_the_guest_xyz": "O 0.16 1.31 -1.70; O -1.92 -1.18 -0.64; O 0.60 -2.22 0.83; Ti -1.21 -2.46 0.55; O 1.01 2.38 1.08; O 2.77 -0.73 0.18; Ti 1.09 2.61 -0.74; Si 2.02 -2.17 0.03; O -1.65 -1.43 2.01; O 1.58 -2.17 -1.51; O -3.07 0.98 0.18; Si -3.06 -0.08 -1.05; O -2.55 0.68 -2.39; Ti -1.11 1.50 -3.07"}, "hops": [{"top_eV": 0.56, "neighbours_at_the_top_Å": "O 2.25, O 2.29, O 2.45", "next_site_eV": 0.14, "neighbours_there_Å": "O 2.08, O 2.15, O 2.34", "guest_moves_Å": 3.7, "film's_largest_move_Å": 0.3, "lesser_sites_passed": 2}, {"top_eV": 0.39, "neighbours_at_the_top_Å": "O 2.13, O 2.17", "next_site_eV": 0.02, "neighbours_there_Å": "O 2.22, O 2.23, O 2.27", "guest_moves_Å": 2.6, "film's_largest_move_Å": 0.4, "lesser_sites_passed": 1}, {"top_eV": 0.26, "neighbours_at_the_top_Å": "O 2.15, O 2.23, O 2.39", "next_site_eV": 0.13, "neighbours_there_Å": "O 2.09, O 2.20, O 2.45", "guest_moves_Å": 1.3, "film's_largest_move_Å": 0.4}, {"top_eV": 0.62, "neighbours_at_the_top_Å": "O 2.15, O 2.34, O 2.44", "next_site_eV": 0.06, "neighbours_there_Å": "O 2.14, O 2.21, O 2.60", "guest_moves_Å": 4.8, "film's_largest_move_Å": 0.4, "lesser_sites_passed": 4}, {"top_eV": 0.3, "neighbours_at_the_top_Å": "O 2.16, O 2.31", "next_site_eV": 0.1, "neighbours_there_Å": "O 2.19, O 2.32, O 2.39, O 2.56", "guest_moves_Å": 1.4, "film's_largest_move_Å": 0.4}, {"top_eV": 0.34, "neighbours_at_the_top_Å": "O 2.14, O 2.40", "next_site_eV": 0.18, "neighbours_there_Å": "O 2.21, O 2.32, O 2.59", "guest_moves_Å": 3.3, "film's_largest_move_Å": 0.5, "lesser_sites_passed": 1}], "film's_bonds_changed_at_the_end": "none", "lasting_change_in_the_film_eV": 0.0}}}, "run_times": ["further relaxations at one charge, in r²SCAN at the searches' cutoff, in our DFT code, 2 runs (109 atoms): 103 to 108 s each on one H100.", "a stretch of the search for hops, in r²SCAN at the searches' cutoff, in our DFT code, 3 runs (109 atoms): 1,436 to 2,356 s each on one H100.", "searches for saddles and their ends with a learned potential, and not DFT, 2 runs (109 atoms): 95 to 180 s each on one shared H100.", "saddles from proposed paths, in r²SCAN at the searches' cutoff, in our DFT code (109 atoms): 125 s on one H100.", "bands that could complete a lower chain, in r²SCAN at the searches' cutoff, in our DFT code (109 atoms): 72 s on one H100.", "single points in r²SCAN, with the search for lower states, in our DFT code, 7 runs (108 to 109 atoms): 185 to 720 s each on 8 vCPUs (AMD EPYC 9755).", "single points in r²SCAN, then r²SCAN+rVV10, then PBEsol, with the search for lower states, in our DFT code, 6 runs (109 atoms): 224 to 288 s each on 8 vCPUs (AMD EPYC 9755).", "single points in HSE06, then DD-PBE0, with the search for lower states, in our DFT code, 6 runs (109 atoms): 32 to 50 s each on one H100.", "relaxations of the film with the guest taken out, in r²SCAN at the searches' cutoff, in our DFT code, 2 runs (108 atoms): 141 to 167 s each on 4 vCPUs (AMD EPYC 9755)."]}